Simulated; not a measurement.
{"formula": "Ba3P2Se8", "space_group": "P2_1/c", "property": "self-trapping of a carrier as a small polaron", "of": {"carrier": "electron"}, "method": {"name": "r²SCAN+rVV10 supercell at one k-point, searched from several distortions in PBEsol, with the carrier's self-interaction avoided by taking its energy from an orbital of the distorted, neutral cell and its forces from a run with a twentieth of it, and corrected for the cell's size", "program": "VASP 6.6.1, with our DFT code for the permittivities, and pydefect 0.10.1 for the correction", "known_error": "In 34 cases in oxides and halides, of which only three were free holes, it agreed with measurement on whether a carrier traps itself."}, "notes": ["A starting distortion around a single atom was calculated for P, and for no other element.", "Only a few of the crystal's bonds and sites were distorted, so a trap elsewhere isn't ruled out.", "The remaining notes are on the crystal's structure and ground state.", "The gap in r²SCAN+rVV10 is typically 20 to 30% too narrow, by our tests."], "caution": "Some of these results are doubtful; see the notes after them.", "values": {"trapping_energy_eV": 0.0}, "structure": {"cell": {"a": 18.019, "b": 6.888, "c": 12.241, "beta": 89.69}, "sites": [["Ba", "4e", 0.0783, 0.0083, 0.1478], ["Ba", "4e", 0.2545, 0.0682, 0.4719], ["Ba", "4e", 0.4231, 0.516, 0.3271], ["P", "4e", 0.1389, 0.5459, 0.3326], ["P", "4e", 0.3619, 0.0206, 0.1673], ["Se", "4e", 0.0695, 0.716, 0.8975], ["Se", "4e", 0.0908, 0.2309, 0.8927], ["Se", "4e", 0.1248, 0.5472, 0.1537], ["Se", "4e", 0.2486, 0.5856, 0.409], ["Se", "4e", 0.2513, 0.1429, 0.2005], ["Se", "4e", 0.3781, 0.7345, 0.0913], ["Se", "4e", 0.4199, 0.0098, 0.326], ["Se", "4e", 0.421, 0.2345, 0.0646]], "relaxed_in": "r²SCAN+rVV10", "starting_structure": "a calculated one from the Materials Project"}, "ground_state": {"method": "r²SCAN+rVV10", "program": "our DFT code", "energy_above_hull_meV_per_atom": 7, "magnetic_order": "none"}, "notes_on_the_results": {"notes": ["The supercell has 104 atoms, and its images lie 13.8 Å apart. In that cell, at one mean-value k-point, away from Γ, VASP relaxed two starting distortions with PBEsol, and then with r²SCAN+rVV10 the two lowest that stayed localised. In r²SCAN+rVV10, at that k-point, the undistorted cell's lowest empty orbital is 63% on Se, 30% on P and 6% on Ba, counting only what lies within spheres about the atoms, which would miss much of it if it is s-like.", "No self-trapped electron was found. Held on and around one P (one with 4 Se neighbours), it costs 0.07 eV more than a free electron at the conduction-band bottom, and is on the verge of spreading out. So the trapping energy is given as 0, though that cost is within this method's error. A large polaron, wider than the cell, isn't ruled out.", "The remaining notes are on the crystal's structure and ground state.", "Learned potentials relaxed some other structures of this formula and put them higher, and DFT didn't calculate them, so one may still be lower."]}, "run_times": {"this_property": ["Our DFT code, r²SCAN single point, 2 runs (52 atoms): 12 s (8 k-points) and 31 s (30 k-points) on 16 vCPUs (AMD EPYC).", "Our DFT code, r²SCAN single point with band energies, 2 runs (52 atoms, 8 k-points): 19 s (bands at 5 k-points) and 51 s (bands at 32 k-points) on 16 vCPUs (AMD EPYC).", "Our DFT code, r²SCAN DFPT Γ-point phonons, permittivity and Born charges with their ground state (52 atoms, 12 k-points, further k-points of its own for the field's response): 15 min on 16 vCPUs (AMD EPYC).", "pydefect, finite-size charge corrections, 4 runs: 4 to 5 s each on 4 vCPUs (Intel Xeon), summing to 17 s."]}}